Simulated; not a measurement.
{"formula": "Zn2SnO4", "space_group": "Cmmm", "property": "phonon spectrum", "method": {"name": "harmonic phonons by finite displacements in r²SCAN", "program": "The DFT code for the forces and phonopy 4.13 for the interpolation, with our own scripts for the force constants and sums", "known_error": "In our tests of r²SCAN on insulators without moments, the highest optical frequency at Γ, without any longitudinal shift, was typically 1.3% from the measured one (91 crystals) and the entropy at 298 K 1.2% (62), with nine in ten within about 6 and 4%, but one soft polar mode was 30% too low."}, "notes": ["The force constants are from frozen waves at 8 distinct wavevectors, on a superlattice that is at least 11 Å across.", "The LO–TO splitting is from Born charges and ε∞ found by perturbation theory with r²SCAN.", "The optical frequencies at Γ are without the shift of the longitudinal modes.", "The sums over the modes are given whether or not the crystal survives to each temperature, and leave out anharmonicity and thermal expansion.", "An instability between the calculated wavevectors could be missed, as could a weak one to a uniform strain.", "The Debye temperature is that of a Debye spectrum with the same mean frequency, and can lie far from the usual one, which rests on the sound waves.", "The dispersion's lines are in the reciprocal axes of the conventional cell, and run from Γ up to the wave that doubles the primitive cell. A point with * is interpolated, which is least sure for the lowest branches, and can make a real mode imaginary. At ζ = 0 the longitudinal modes have their shift for that direction.", "Wavevectors q are in the reciprocal axes of the conventional cell. After ≡ comes the shortest equivalent one.", "The values leave out spin–orbit coupling.", "The remaining notes are on the crystal's structure and ground state.", "The gap of an oxide of Zn, Cd, In or tetravalent Sn in r²SCAN is often half the real one."], "caution": "The crystal's structure or ground state is in some doubt; see the notes after the results.", "values": {"has_imaginary_modes": false, "highest_frequency_cm-1": 733, "optical_frequencies_at_gamma_cm-1": [75, 93, 119, 138, 242, 243, 259, 276, 366, 387, 402, 411, 426, 505, 557, 575, 659, 660], "highest_longitudinal_frequency_at_gamma_cm-1": 733, "frequencies_at_zone_boundary_cm-1": {"q = (1/2, 1/2, 0)": [55, 83, 96, 121, 124, 147, 184, 188, 244, 261, 293, 380, 383, 427, 433, 523, 532, 563, 567, 667, 684], "q = (1, 0, 0) ≡ (0, 1, 0)": [61, 69, 83, 110, 114, 133, 150, 219, 223, 237, 351, 367, 399, 400, 409, 508, 560, 567, 599, 655, 699], "q = (1, 0, 1/2) ≡ (0, 1, 1/2)": [80, 111, 112, 116, 131, 157, 163, 245, 294, 309, 321, 385, 387, 401, 418, 450, 537, 633, 640, 646, 656], "q = (0, 0, 1/2)": [85, 119, 124, 141, 144, 155, 194, 263, 271, 279, 321, 388, 392, 422, 443, 498, 568, 617, 632, 653, 654], "q = (1/2, 1/2, 1/2)": [101, 114, 114, 126, 150, 198, 221, 227, 275, 284, 304, 393, 410, 445, 458, 486, 506, 634, 636, 643, 652]}, "dispersion_cm-1": {"(ζ, 0, 0)": {"ζ = 0": [0, 0, 0, 75, 119, 138, 207, 242, 246, 259, 276, 366, 387, 402, 426, 505, 557, 570, 575, 659, 660], "ζ = 1/4*": [25, 44, 79, 87, 115, 136, 194, 246, 251, 264, 270, 372, 384, 402, 437, 499, 559, 573, 575, 657, 664], "ζ = 1/2*": [53, 80, 92, 112, 129, 144, 160, 225, 248, 257, 303, 377, 385, 401, 464, 475, 562, 568, 586, 654, 674], "ζ = 3/4*": [75, 86, 99, 105, 118, 124, 173, 199, 231, 248, 339, 371, 396, 400, 434, 494, 562, 566, 596, 654, 690], "ζ = 1": [61, 69, 83, 110, 114, 133, 150, 219, 223, 237, 351, 367, 399, 400, 409, 508, 560, 567, 599, 655, 699]}, "(0, ζ, 0)": {"ζ = 0": [0, 0, 0, 75, 93, 119, 138, 242, 243, 266, 276, 366, 387, 411, 426, 503, 505, 557, 575, 660, 733], "ζ = 1/4*": [25, 37, 66, 76, 77, 133, 135, 220, 235, 275, 289, 366, 389, 410, 424, 502, 519, 557, 575, 661, 729], "ζ = 1/2*": [46, 62, 68, 83, 126, 129, 145, 185, 226, 276, 314, 367, 393, 409, 418, 504, 548, 558, 572, 661, 719], "ζ = 3/4*": [57, 65, 81, 98, 122, 144, 149, 189, 221, 260, 338, 367, 398, 405, 410, 507, 559, 569, 582, 659, 706], "ζ = 1": [61, 69, 83, 110, 114, 133, 150, 219, 223, 237, 351, 367, 399, 400, 409, 508, 560, 567, 599, 655, 699]}, "(0, 0, ζ)": {"ζ = 0": [0, 0, 0, 75, 93, 119, 141, 242, 243, 259, 276, 366, 402, 411, 426, 494, 505, 557, 659, 660, 664], "ζ = 1/8*": [25, 45, 89, 93, 105, 121, 162, 231, 242, 259, 280, 381, 404, 407, 423, 489, 521, 569, 652, 659, 667], "ζ = 1/4*": [55, 92, 94, 123, 143, 163, 199, 202, 248, 261, 294, 399, 410, 412, 413, 490, 543, 594, 642, 657, 665], "ζ = 3/8*": [80, 100, 124, 128, 157, 167, 191, 240, 265, 272, 311, 391, 400, 418, 435, 495, 561, 612, 635, 654, 658], "ζ = 1/2": [85, 119, 124, 141, 144, 155, 194, 263, 271, 279, 321, 388, 392, 422, 443, 498, 568, 617, 632, 653, 654]}}, "density_of_states": {"bin_width_cm-1": 40, "percent_of_modes": [0, 3, 11, 12, 6, 6, 7, 6, 0, 6, 11, 4, 3, 4, 3, 6, 8, 1, 0]}, "mean_frequency_cm-1": 340, "mean_frequency_by_element_cm-1": {"Zn": 185, "Sn": 205, "O": 452}, "debye_temperature_of_the_mean_frequency_K": 652, "widest_gap_cm-1": 15, "branch_groups": [{"branches": 11, "range_cm-1": [0, 351], "kinetic_energy_percent": {"Zn": 51, "Sn": 25, "O": 24}}, {"branches": 10, "range_cm-1": [366, 733], "kinetic_energy_percent": {"O": 94}}], "zero_point_energy_meV_per_atom": 63.2, "vibrational_free_energy_meV_per_atom": {"50 K": 63, "100 K": 61, "200 K": 51, "298 K": 33, "600 K": -58, "1000 K": -234}, "vibrational_entropy_J_per_K_mol_atoms": {"50 K": 1.5, "100 K": 5.5, "200 K": 13.8, "298 K": 20.9, "600 K": 36.0, "1000 K": 48.2}, "isochoric_heat_capacity_J_per_K_mol_atoms": {"50 K": 3.5, "100 K": 8.6, "200 K": 15.6, "298 K": 19.4, "600 K": 23.3, "1000 K": 24.3}, "isochoric_specific_heat_at_298_K_J_per_g_K": 0.434, "mean_on_site_force_constant_N_per_m": {"Zn": 181, "Sn": 400, "O": 217}, "rms_displacement_along_one_axis_at_298_K_Å": {"Zn": 0.086, "Sn": 0.063, "O": 0.084}, "rms_displacement_along_one_axis_at_0_K_Å": {"Zn": 0.043, "Sn": 0.031, "O": 0.055}, "rms_displacement_by_axis_at_298_K_Å": {"Zn": {"a": 0.104, "b": 0.071, "c": 0.079}, "Sn": {"a": 0.07, "b": 0.06, "c": 0.058}, "O": {"a": 0.101, "b": 0.073, "c": 0.075}}}, "measured": ["Measured on Zn2SnO4 (inverse spinel, Fd-3m): highest zone-centre phonon 667 cm⁻¹ (ceramic, 300 K, Raman spectroscopy)."], "structure": {"cell": {"a": 5.701, "b": 8.912, "c": 3.222}, "sites": [["Zn", "4i", 0, 0.163, 0], ["Sn", "2c", 0.5, 0, 0.5], ["O", "4g", 0.2533, 0, 0], ["O", "4j", 0, 0.2759, 0.5]], "relaxed_in": "r²SCAN", "starting_structure": "a guess, made by putting other elements into another crystal's structure, and relaxing or resizing it with learned potentials"}, "ground_state": {"method": "r²SCAN", "program": "dft", "energy_above_hull_meV_per_atom": 51, "magnetic_order": "none"}, "notes_on_the_results": {"notes": ["The zone's boundary is listed only where a wave doubles the cell. The softest mode there has 49% of its kinetic energy on Zn, 33% on Sn and 18% on O, and moves the atoms mostly along c.", "The remaining notes are on the crystal's structure and ground state.", "Another structure of this formula, one from the Materials Project in space group Imma, lies 32 meV per atom below the crystal."]}, "run_times": {"this_property": ["r²SCAN single point, 9 runs (7 atoms, 384 k-points): 14 to 24 s each on 4 vCPUs (AMD EPYC), summing to 3.1 min.", "r²SCAN single point, 39 runs: from 9 s (14 atoms, 192 k-points) to 32 s (28 atoms, 96 k-points) on 16 vCPUs (AMD EPYC), summing to 11 min.", "r²SCAN DFPT permittivity and Born charges with their ground state (7 atoms, 288 k-points, further k-points of its own for the field's response): 30 s on 16 vCPUs (AMD EPYC).", "phonopy, phonon spectrum and thermal properties from given force constants (7 atoms): 2 s on 4 vCPUs (AMD EPYC).", "phonopy, phonon density of states from given force constants (7 atoms): 2 s on 4 vCPUs (AMD EPYC).", "phonopy, phonon dispersion from given force constants (7 atoms): 1 s on 4 vCPUs (AMD EPYC).", "Together these used 3.4 vCPU-hours."]}}